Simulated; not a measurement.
{"formula": "In2O3", "space_group": "Ia-3", "property": "point defect", "of": {"defect": "S on O's site"}, "method": {"name": "DD-RSH-CAM supercell at one k-point, with the atoms relaxed from where r²SCAN left them after a search in PBEsol, and corrected for its size, with r²SCAN's changes of energy in a larger supercell of 160 atoms", "program": "VASP 6.6.1, with our DFT code for the band gap and the permittivities, and pydefect 0.10.1 for the correction", "known_error": "This sort of defect wasn't checked systematically, but donors' levels deeper than 0.1 eV were 0.4 eV from measured ones on average, and anion vacancies' 0.2 eV; those tests had no larger supercell and no relaxation in the hybrid."}, "notes": ["No charge more positive than +4 was calculated, though it may reach one, so a level may be missing. An electron that might trap itself beside it wasn't sought. Only the nearest neighbours are listed, so longer bonds may be left out.", "In our tests on nine oxides of Zn, Cd or main-group metals, DD-RSH-CAM's gap was always wider than the measured one, by 0.7 eV on average. So this gap may be too wide, and levels may lie nearer one edge or both than is given.", "The remaining notes are on the crystal's structure and ground state.", "The gap of an oxide of Zn, Cd, In or tetravalent Sn in r²SCAN is often half the real one."], "structure": {"cell": {"a": 10.158}, "sites": [["In", "8a", 0, 0, 0], ["In", "24d", 0.2839, 0, 0.25], ["O", "48e", 0.0954, 0.1402, 0.6321]], "relaxed_in": "r²SCAN", "starting_structure": "a measured one from the Crystallography Open Database"}, "values": {"host_band_gap_eV": 3.7, "stable_charges": [4, 2, 0], "further_charges_may_be_stable": true, "transition_levels": [{"charges": "+4/+2", "above_valence_band_eV": 2.05, "below_conduction_band_eV": 1.65}, {"charges": "+2/0", "above_valence_band_eV": 2.39, "below_conduction_band_eV": 1.31}]}, "ground_state": {"method": "r²SCAN", "program": "our DFT code", "energy_above_hull_meV_per_atom": 0, "magnetic_order": "none"}, "notes_on_the_results": {"notes": ["Charges from +4 to −2 were calculated, in a supercell of 80 atoms whose images lie 10.2 Å apart. There, at one mean-value k-point, away from Γ, VASP relaxed 48 defect structures with PBEsol, and then, with r²SCAN, the best at each charge that the defect held. A relaxation stops, often at its first step in the second functional, once it is predicted to gain under 4 meV more in the first or 8 meV in the second, and that gain is counted. One that runs out of steps may have up to 50 meV left. The size correction (after Kumagai and Oba) uses a static permittivity of 10.5.", "VASP then relaxed the perfect cell and six of the defect's structures in DD-RSH-CAM, on the same lattice. The perfect cell's atoms moved by up to 0.02 Å, which gained 0.05 eV, and the defect's structures were given the same moves beforehand. The valence-band top is the perfect cell's highest level, moved by r²SCAN's step from its k-point to the true top. The gap of 3.70 eV is DD-RSH-CAM's by our DFT code on r²SCAN's structure, plus the 0.01 eV by which relaxing widened it at the cell's k-point. DD-RSH-CAM's share of exact exchange falls from 100% at short range to 23% at long range, which is the inverse of the crystal's electronic permittivity, and is half way between at 0.3 Å.", "With r²SCAN, VASP also relaxed the states that are stable or nearly so in a larger supercell, of 160 atoms whose images lie 14.4 Å apart, and corrected them likewise. That changed their energies by +0.03 eV at +4, +0.14 eV at +3, +0.04 eV at +2, 0.00 eV at +1 and −0.04 eV at 0. DD-RSH-CAM wasn't run in that cell, and its energies at those charges are given the same changes.", "As the Fermi level rises through the gap, the defect's charge goes from +4 to +2, then 0. (+4/+2) lies 2.05 eV above the valence-band top and 1.65 eV below the conduction-band bottom. It takes more than one electron at once (negative U), and there the charge +3 lies 1.35 eV higher. (+2/0) lies 2.39 eV above the valence-band top and 1.31 eV below the conduction-band bottom. It takes more than one electron at once (negative U), and there the charge +1 lies 0.58 eV higher. No negative state was found to be stable in the gap.", "Counting from the valence-band top, the study from r²SCAN's energies, in HSE06's gap of 2.6 eV, has (+4/+2) at 1.07 eV; (+2/0) at 1.46 eV. That puts (+4/+2) 1.52 eV and (+2/0) 1.13 eV below HSE06's conduction-band bottom.", "At a charge of 0, it has 4 In at 2.35 to 2.48 Å, where O had 4 In at 2.14 to 2.21 Å. At a charge of +2, it has 1 O at 1.62 Å, where O had 4 In at 2.14 to 2.21 Å, and lies 1.0 Å off the site. At a charge of +4, it has 2 O at 1.55 Å, where O had 4 In at 2.14 to 2.21 Å, and lies 1.9 Å off the site, and one In atom has moved 1.4 Å away from the defect's site.", "The defect's own relaxation in DD-RSH-CAM gained 0.18 eV at +4, 0.27 eV at +3, 0.13 eV at +2, 0.07 eV at +1 and 0.03 eV at 0."]}, "run_times": {"this_property": ["Our DFT code, r²SCAN DFPT permittivity and Born charges with their ground state (40 atoms, 3×3×3 k-mesh, 3×3×3 k-mesh for the density and further k-points of its own for the field's response): 66 s on 16 vCPUs (AMD EPYC).", "Our DFT code, RPA@r²SCAN dielectric matrix at one q-point with its ground state (40 atoms, 1 k-point, 2,186 empty bands, 100 eV screening cutoff): 75 s on 16 vCPUs (AMD EPYC).", "Our DFT code, DD-RSH-CAM single point (40 atoms, 3×3×3 k-mesh): 2.2 min on 16 vCPUs (AMD EPYC).", "Our DFT code, DD-RSH-CAM's screened stand-in single point with band energies (40 atoms, 3×3×3 k-mesh, bands at 4 k-points): 3.5 min on 32 vCPUs (AMD EPYC).", "Our DFT code, r²SCAN single point (40 atoms, 3×3×3 k-mesh): 7 s on 4 vCPUs (AMD EPYC).", "Our DFT code, HSE06 single point with band energies (40 atoms, 3×3×3 k-mesh, bands at 4 k-points): 1.7 min on 32 vCPUs (AMD EPYC).", "Our DFT code, r²SCAN single point with band energies (40 atoms, 32 k-points, bands at 4 k-points): 18 s on 4 vCPUs (AMD EPYC).", "Our DFT code, r²SCAN DFPT Γ-point phonons, permittivity and Born charges with their ground state (40 atoms, 3×3×3 k-mesh, 3×3×3 k-mesh for the density and further k-points of its own for the field's response): 2.6 min on 16 vCPUs (AMD EPYC).", "pydefect, finite-size charge corrections, 65 runs: 1 to 6 s each on 4 vCPUs, summing to 2.4 min.", "Its runs, timed or not, include those on the perfect crystal, and the semilocal search for the defect's structures."]}}